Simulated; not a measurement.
{"formula": "LiTlMgF6", "space_group": "P4_2nm", "property": "Bader charges", "method": {"name": "r²SCAN, with Bader's analysis of the density", "program": "our DFT code", "known_error": "In our tests on over 100 crystals, our DFT code's and VASP's mean charges of an element differed by 0.01 e in the median, and by about 0.3 e at most, in perchlorates, where our DFT code's match a calculation with all the electrons."}, "notes": ["A Bader charge is not an oxidation state: in a salt it's usually smaller, and in an alloy it also counts how the atoms share the space.", "Our own script averages the atoms' charges, and gives any maximum of the density on a bond between two like atoms of a non-metal or metalloid to those atoms.", "The values leave out spin–orbit coupling.", "The remaining notes are on the crystal's structure and ground state.", "The gap of a halide in r²SCAN is typically 25 to 35% too narrow, by our tests."], "structure": {"cell": {"a": 4.806, "c": 9.547}, "sites": [["Li", "2a", 0, 0, 0], ["Tl", "2a", 0, 0, 0.3331], ["Mg", "2a", 0, 0, 0.6675], ["F", "4c", 0.1827, 0.1827, 0.8296], ["F", "4c", 0.1985, 0.1985, 0.5126], ["F", "4c", 0.207, 0.207, 0.16]], "relaxed_in": "r²SCAN", "starting_structure": "a calculated one from the Alexandria database"}, "values": {"mean_charges_e": {"Li": 0.93, "Tl": 1.96, "Mg": 1.8, "F": -0.78}, "mean_basin_volumes_Å3": {"Li": 3.1, "Tl": 14.8, "Mg": 4.5, "F": 14.6}}, "ground_state": {"method": "r²SCAN", "program": "our DFT code", "energy_above_hull_meV_per_atom": 31, "magnetic_order": "none"}, "run_times": {"this_property": ["Our DFT code, r²SCAN single point with Bader charges (18 atoms, 192 k-points): 38 s on 4 vCPUs (Intel Xeon)."]}}